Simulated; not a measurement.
{"subject": "A step of wet etching: the Si–Si bond of Si(OH)₃–SiH₂PH₂, attacked in water by HF, with 3 further water molecules", "context": "The cluster is a free molecule that stands for one site of phosphorus-doped silicon, with no lattice to hold it. The etchant is met in dilute HF. Clusters and etchants are crossed systematically, so this needn't be a workable etch, and one step's rate isn't a film's etch rate.", "cluster_smiles": "O[Si:1](O)(O)[SiH2:2]P", "etchant_smiles": "[FH:3]", "numbered_atoms": "1 is the centre, 2 leaves it, and 3 or an atom like it attacks. Protons on N, O, S and halogens are free to move, so the names are of the starting forms.", "total_charge": 0, "method": {"search": "A learned potential (OrbMol-v2), with a correction for the solvent that we fitted to DFT, searched at random for the complexes, intermediates and saddles, with protons passing directly or by way of the other molecules. It kept only paths on which the named etchant breaks the named bond, though a water may bind the centre too, and which leave the cluster's other bonds whole. So an attack by another of the molecules, on another bond or on a capping group may be faster. Most of that search ran on a quicker network that we taught to copy the potential, which then refined the lowest. All structures are closed shells, so no path by way of radicals, or of the solid's own electrons and holes, was searched.", "structures_and_vibrations": "B3LYP-D4 in PySCF, in a C-PCM continuum of water with SMD's radii (but at least 2 Å for metals), then converged the lowest candidates, followed each saddle downhill to both its ends by relaxations in short steps, and gave the vibrations, by differences of its forces. Its basis is def2-SVP on H to F, and def2-TZVP on heavier atoms without the main groups' f functions, with diffuse functions on N, chalcogens and halogens. Every structure, vibration and energy here is from DFT or beyond. ", "energies": "Final energies are single points by PySCF, in the def2-TZVPD basis with density fitting, in SMD's continuum of water at 25 °C, with SMD18's radii for Br and I and at least 2 Å for each metal. Elements past Kr have def2's scalar-relativistic core potentials, and there is no other relativity, no spin–orbit coupling and no counterpoise correction. The second continuum is C-PCM, with 1.2 times the van der Waals radii (1.32 Å for H, and at least 2.4 Å for metals) and no surface tensions. The values in a vacuum are on the same structures. There most ions with two or more negative charges don't bind their last electrons, which only the basis holds in. CCSD(T) is a composite estimate of its basis limit in a vacuum, with ωB97M-V's solvation energy added: Hartree–Fock in quadruple zeta, MP2's correlation extrapolated from triple and quadruple zeta (both by PySCF), and Psi4's DLPNO-CCSD(T) less its local MP2 in triple zeta, with its normal cut-offs, but for a tight one on pairs and looser ones on triples. The bases are jun-cc-pV(n+d)Z for H, B to F and Al to Cl, cc-pwCVnZ for the d block, and aug-cc-pwCVnZ less its highest diffuse shell for the heavier p block, with core potentials from Cu on. The d block's outer cores and the heavier p block's d shells are correlated, and other cores are frozen. On 14 small reactions of ours, the local approximation was 0.014 eV (0.6% of their mean size) from canonical CCSD(T) on average, and at most 0.04 eV (3%), and bound every complex a little too weakly.", "charges_and_bond_orders": "Charges, Wiberg's bond orders (both in intrinsic atomic orbitals) and frontier levels are ωB97M-V's in SMD. Atoms are numbered by their lines in that point's own structure, and angles are in degrees.", "free_energies": "A free energy adds to each method's energy the zero-point and thermal terms of a rigid rotor and harmonic oscillator, with Grimme's free-rotor entropy for soft modes, at 1 mol/L. Each state is the lowest arrangement that was found for it, with no symmetry number or entropy of conformers, so values are for one bond. Changes of conformer and of hydrogen bonds, the moves of protons away from an intermediate's centre or within the reactants' and products' complexes, and a metal's uptake of water are all taken to be fast.", "barriers_and_rates": "The barrier is the largest rise in free energy along the path, from the separate reactants, their complex, or any intermediate that is reached before that rise's top. B3LYP-D4, with estimated thermal terms, judges which minima off the path are so reached. But where such a minimum seemed deep enough to raise the barrier, and its way in lay within about 30 kJ/mol of that top, ωB97M-V at 25 °C settles it for all methods. Every method's barrier is along the path that is lowest by ωB97M-V, which needn't be its own lowest. Rates are Eyring's, with no tunnelling or recrossing. The continuum is that of pure water at 25 °C at every temperature, which is a rough stand-in for a hot or concentrated bath, and its own entropy is counted in the energy. Bringing molecules together costs a gas's entropy here, so a barrier from the separate reactants probably grows too fast with temperature, by roughly 15 kJ/mol in 100 K, and these rates give no reliable activation energy."}, "known_errors": "These calculations missed their check against measurements, in every method. On 31 measured rates of molecules in water, ωB97M-V's barriers are 13 kJ/mol (17%) off on average, which is over a hundredfold in rate. It orders 49 of 53 clearly different pairs of molecules' rates rightly, but its differences are about as far off as the measured ones are large. Against 19 etch rates of Si, Ge and their compounds, each taken as one site's barrier, it's 27 kJ/mol (30%) off, and orders only 16 of 21 clear pairs rightly, so it doesn't predict selectivities. Its 22 activation energies are 30 kJ/mol (51%) too low on average. No molecule tested an oxidation, fluoride's attack on Si, or any bond of Si or Ge but Si–O, and nothing tested HfO₂, ZrO₂, a low-k film or any III–V compound but AlN. For Si–Si and Si–H bonds, ωB97M-V's barriers are 4 kJ/mol (5%) off on average against five etch rates of silicon, in baths with no oxidant. In our own tests, three new searches in place of the one, with an earlier and less thorough way of following them up, moved 102 barriers by 4 kJ/mol (6%) on average, 13 of them by over 10, and by at most 26. Converging and vibrating the structures again in a triple-zeta basis on every atom moved 21 smaller cases' barriers by 1.2 kJ/mol (1.4%) on average, and by at most 4. The forces leave out the grid's response. Adding it, on a finer grid, moved 34 structures' free energies by 0.3 kJ/mol on average (0.4% of a typical barrier), and by at most 3.", "separate_reactants": {"about": "The zero of every level is the cluster alone at 1 mol/L, and the etchant together with its waters at 1 mol/L, each in the continuum.", "cluster": {"centre": "Si2", "centre's_charge": 1.57, "centre's_neighbours": [{"atoms": "Si2–Si5", "group": "SiH₂(P), which leaves", "length_ang": 2.34, "bond_order": 0.87, "charge": 0.27}, {"atoms": "Si2–O1", "group": "OH", "length_ang": 1.652, "bond_order": 0.73, "charge": -0.92, "hydrogen_bonds_accepted": 0, "angle_from_the_leaving_atom": 110}, {"atoms": "Si2–O3", "group": "OH", "length_ang": 1.649, "bond_order": 0.74, "charge": -0.91, "hydrogen_bonds_accepted": 0, "angle_from_the_leaving_atom": 111}, {"atoms": "Si2–O4", "group": "OH", "length_ang": 1.644, "bond_order": 0.75, "charge": -0.91, "hydrogen_bonds_accepted": 0, "angle_from_the_leaving_atom": 116}], "highest_filled_eV": -9.053, "lowest_empty_eV": 0.71}, "etchant_with_its_waters": {"molecules": "HF + 3 H₂O", "highest_filled_eV": -11.694}}, "mechanism": "associative: the centre takes a new group, and the bond breaks afterwards", "lowest_path_found": [{"point": "the reactants' complex", "molecules": "Si₂H₇PO₃ + F⁻ + H₃O⁺ + 2 H₂O", "free_energy_at_25_C_kJ_per_mol": {"ωB97M-V": 23.7, "PBE0-D3(BJ)": 16.2, "r²SCAN-D4": 14.8, "LC-ωPBE-D3(BJ)": 21.5, "CCSD(T)": 28.1, "ωB97M-V in C-PCM": 21.8}, "energy_without_thermal_terms_by_ωB97M-V_kJ_per_mol": -30.0, "centre": "Si2", "centre's_charge": 1.53, "centre's_neighbours": [{"atoms": "Si2–Si5", "group": "SiH₂(P), which leaves", "length_ang": 2.337, "bond_order": 0.89, "charge": 0.3}, {"atoms": "Si2–O1", "group": "OH", "length_ang": 1.66, "bond_order": 0.7, "charge": -0.88, "hydrogen_bonds_accepted": 1, "angle_from_the_leaving_atom": 114}, {"atoms": "Si2–O3", "group": "OH", "length_ang": 1.664, "bond_order": 0.7, "charge": -0.88, "hydrogen_bonds_accepted": 1, "angle_from_the_leaving_atom": 110}, {"atoms": "Si2–O4", "group": "OH", "length_ang": 1.623, "bond_order": 0.82, "charge": -0.93, "hydrogen_bonds_accepted": 0, "angle_from_the_leaving_atom": 108}]}, {"point": "saddle 1", "what": "Between the two ends of its descents, Si2–F7 forms.", "unstable_mode_per_cm": "150i", "that_mode_mostly_changes": ["Si2–F7"], "free_energy_at_25_C_kJ_per_mol": {"ωB97M-V": 54.8, "PBE0-D3(BJ)": 56.4, "r²SCAN-D4": 52.0, "LC-ωPBE-D3(BJ)": 57.3, "CCSD(T)": 64.0, "ωB97M-V in C-PCM": 57.8}, "energy_without_thermal_terms_by_ωB97M-V_kJ_per_mol": -7.5, "centre": "Si2", "centre's_charge": 1.54, "centre's_neighbours": [{"atoms": "Si2–Si5", "group": "SiH₂(P), which leaves", "length_ang": 2.332, "bond_order": 0.88, "charge": 0.31}, {"atoms": "Si2–O1", "group": "OH", "length_ang": 1.689, "bond_order": 0.69, "charge": -0.94, "hydrogen_bonds_accepted": 0, "angle_from_the_leaving_atom": 99}, {"atoms": "Si2–O3", "group": "OH", "length_ang": 1.661, "bond_order": 0.73, "charge": -0.92, "hydrogen_bonds_accepted": 0, "angle_from_the_leaving_atom": 123}, {"atoms": "Si2–O4", "group": "OH", "length_ang": 1.683, "bond_order": 0.67, "charge": -0.88, "hydrogen_bonds_accepted": 1, "angle_from_the_leaving_atom": 115}, {"atoms": "Si2–F7", "group": "F", "length_ang": 2.207, "bond_order": 0.2, "charge": -0.64, "hydrogen_bonds_accepted": 1, "angle_from_the_leaving_atom": 77}]}, {"point": "intermediate 1", "what": "an adduct", "molecules": "Si₂H₇PO₃F⁻ + H₃O⁺ + 2 H₂O", "free_energy_at_25_C_kJ_per_mol": {"ωB97M-V": 38.3, "PBE0-D3(BJ)": 37.9, "r²SCAN-D4": 30.2, "LC-ωPBE-D3(BJ)": 41.1, "CCSD(T)": 45.3, "ωB97M-V in C-PCM": 38.4}, "energy_without_thermal_terms_by_ωB97M-V_kJ_per_mol": -31.2, "centre": "Si2", "centre's_charge": 1.56, "centre's_neighbours": [{"atoms": "Si2–Si5", "group": "SiH₂(P), which leaves", "length_ang": 2.351, "bond_order": 0.85, "charge": 0.27}, {"atoms": "Si2–O1", "group": "OH", "length_ang": 1.692, "bond_order": 0.68, "charge": -0.88, "hydrogen_bonds_accepted": 1, "angle_from_the_leaving_atom": 120}, {"atoms": "Si2–O3", "group": "OH", "length_ang": 1.696, "bond_order": 0.67, "charge": -0.88, "hydrogen_bonds_accepted": 1, "angle_from_the_leaving_atom": 122}, {"atoms": "Si2–O4", "group": "OH", "length_ang": 1.803, "bond_order": 0.5, "charge": -0.84, "hydrogen_bonds_accepted": 1, "angle_from_the_leaving_atom": 93}, {"atoms": "Si2–F7", "group": "F", "length_ang": 1.76, "bond_order": 0.45, "charge": -0.66, "hydrogen_bonds_accepted": 0, "angle_from_the_leaving_atom": 88}]}, {"point": "saddle 2", "what": "Between the two ends of its descents, Si2–Si5 breaks.", "unstable_mode_per_cm": "110i", "that_mode_mostly_changes": ["Si2–Si5"], "free_energy_at_25_C_kJ_per_mol": {"ωB97M-V": 76.0, "PBE0-D3(BJ)": 72.6, "r²SCAN-D4": 70.0, "LC-ωPBE-D3(BJ)": 90.2, "CCSD(T)": 85.5, "ωB97M-V in C-PCM": 79.5}, "energy_without_thermal_terms_by_ωB97M-V_kJ_per_mol": 10.2, "centre": "Si2", "centre's_charge": 1.89, "centre's_neighbours": [{"atoms": "Si2–Si5", "group": "SiH₂(P), which leaves", "length_ang": 3.065, "bond_order": 0.29, "charge": -0.15}, {"atoms": "Si2–O1", "group": "OH", "length_ang": 1.655, "bond_order": 0.71, "charge": -0.87, "hydrogen_bonds_accepted": 1, "angle_from_the_leaving_atom": 84}, {"atoms": "Si2–O3", "group": "OH", "length_ang": 1.641, "bond_order": 0.76, "charge": -0.9, "hydrogen_bonds_accepted": 0, "angle_from_the_leaving_atom": 88}, {"atoms": "Si2–O4", "group": "OH", "length_ang": 1.657, "bond_order": 0.71, "charge": -0.87, "hydrogen_bonds_accepted": 1, "angle_from_the_leaving_atom": 78}, {"atoms": "Si2–F7", "group": "F", "length_ang": 1.634, "bond_order": 0.57, "charge": -0.61, "hydrogen_bonds_accepted": 0, "angle_from_the_leaving_atom": 173}]}, {"point": "intermediate 2", "what": "an intermediate with the bond broken and a new group on the centre", "molecules": "SiH₃O₃F + SiH₄P⁻ + H₃O⁺ + 2 H₂O", "free_energy_at_25_C_kJ_per_mol": {"ωB97M-V": 55.2, "PBE0-D3(BJ)": 51.8, "r²SCAN-D4": 47.2, "LC-ωPBE-D3(BJ)": 72.6, "CCSD(T)": 62.6, "ωB97M-V in C-PCM": 61.1}, "energy_without_thermal_terms_by_ωB97M-V_kJ_per_mol": -6.1, "centre": "Si2", "centre's_charge": 2.0, "centre's_neighbours": [{"atoms": "Si2–Si5", "group": "SiH₂(P), which leaves", "length_ang": 4.116, "bond_order": 0, "charge": -0.16}, {"atoms": "Si2–O1", "group": "OH", "length_ang": 1.615, "bond_order": 0.79, "charge": -0.93, "hydrogen_bonds_accepted": 0, "angle_from_the_leaving_atom": 90}, {"atoms": "Si2–O3", "group": "OH", "length_ang": 1.614, "bond_order": 0.81, "charge": -0.94, "hydrogen_bonds_accepted": 0, "angle_from_the_leaving_atom": 47}, {"atoms": "Si2–O4", "group": "OH", "length_ang": 1.642, "bond_order": 0.71, "charge": -0.89, "hydrogen_bonds_accepted": 1, "angle_from_the_leaving_atom": 89}, {"atoms": "Si2–F7", "group": "F", "length_ang": 1.609, "bond_order": 0.62, "charge": -0.59, "hydrogen_bonds_accepted": 0, "angle_from_the_leaving_atom": 152}]}, {"point": "saddle 3", "what": "Between the two ends of its descents, H12 moves from O3 to Si5.", "unstable_mode_per_cm": "452i", "that_mode_mostly_changes": ["Si5–H12", "O3–H12"], "free_energy_at_25_C_kJ_per_mol": {"ωB97M-V": 55.5, "PBE0-D3(BJ)": 50.0, "r²SCAN-D4": 41.3, "LC-ωPBE-D3(BJ)": 69.3, "CCSD(T)": 63.5, "ωB97M-V in C-PCM": 60.9}, "energy_without_thermal_terms_by_ωB97M-V_kJ_per_mol": 4.5, "centre": "Si2", "centre's_charge": 2.0, "centre's_neighbours": [{"atoms": "Si2–Si5", "group": "SiH₂(P), which leaves", "length_ang": 4.014, "bond_order": 0, "charge": -0.05}, {"atoms": "Si2–O1", "group": "OH", "length_ang": 1.628, "bond_order": 0.77, "charge": -0.91, "hydrogen_bonds_accepted": 0, "angle_from_the_leaving_atom": 80}, {"atoms": "Si2–O3", "group": "OH", "length_ang": 1.602, "bond_order": 0.83, "charge": -0.95, "hydrogen_bonds_accepted": 1, "angle_from_the_leaving_atom": 44}, {"atoms": "Si2–O4", "group": "OH", "length_ang": 1.648, "bond_order": 0.7, "charge": -0.88, "hydrogen_bonds_accepted": 1, "angle_from_the_leaving_atom": 102}, {"atoms": "Si2–F7", "group": "F", "length_ang": 1.608, "bond_order": 0.62, "charge": -0.59, "hydrogen_bonds_accepted": 0, "angle_from_the_leaving_atom": 146}], "other_changing_bonds": [{"atoms": "O3–H12", "length_ang": 1.131, "bond_order": 0.49}, {"atoms": "Si5–H12", "length_ang": 1.951, "bond_order": 0.41}]}, {"point": "the products' complex", "molecules": "SiH₃O₃F + SiH₅P + 3 H₂O", "free_energy_at_25_C_kJ_per_mol": {"ωB97M-V": -111.6, "PBE0-D3(BJ)": -91.4, "r²SCAN-D4": -104.7, "LC-ωPBE-D3(BJ)": -95.1, "CCSD(T)": -110.7, "ωB97M-V in C-PCM": -114.6}, "energy_without_thermal_terms_by_ωB97M-V_kJ_per_mol": -165.8, "centre": "Si2", "centre's_charge": 1.99, "centre's_neighbours": [{"atoms": "Si2–Si5", "group": "SiH₃(P), which leaves", "length_ang": 4.555, "bond_order": 0, "charge": 0.57}, {"atoms": "Si2–O1", "group": "OH", "length_ang": 1.628, "bond_order": 0.77, "charge": -0.94, "hydrogen_bonds_accepted": 0}, {"atoms": "Si2–O3", "group": "OH", "length_ang": 1.627, "bond_order": 0.76, "charge": -0.94, "hydrogen_bonds_accepted": 0}, {"atoms": "Si2–O4", "group": "OH", "length_ang": 1.621, "bond_order": 0.78, "charge": -0.94, "hydrogen_bonds_accepted": 0}, {"atoms": "Si2–F7", "group": "F", "length_ang": 1.606, "bond_order": 0.62, "charge": -0.59, "hydrogen_bonds_accepted": 0}]}], "barrier": {"at_25_C_kJ_per_mol": {"ωB97M-V": 76.0, "PBE0-D3(BJ)": 72.6, "r²SCAN-D4": 70.0, "LC-ωPBE-D3(BJ)": 90.2, "CCSD(T)": 85.5, "ωB97M-V in C-PCM": 79.5}, "range_over_the_methods_kJ_per_mol": 20.2, "that_range_as_percent_of_ωB97M-V's_barrier": 27, "by_ωB97M-V_it_runs": "from the separate reactants to saddle 2", "its_parts_by_ωB97M-V_kJ_per_mol": {"energy_in_a_vacuum": -0.2, "the_continuum": 10.5, "zero_point_energy": 10.6, "thermal_enthalpy": -3.2, "minus_T_times_entropy": 58.4}, "the_same_rise_by_the_structures'_B3LYP-D4_kJ_per_mol": 87.9}, "rates": [{"celsius": 25, "barrier_by_ωB97M-V_kJ_per_mol": 76.0, "log10_of_the_rate_per_second_with_1_mol_per_L_of_etchant": {"ωB97M-V": -0.5, "PBE0-D3(BJ)": 0.1, "r²SCAN-D4": 0.5, "LC-ωPBE-D3(BJ)": -3.0, "CCSD(T)": -2.2, "ωB97M-V in C-PCM": -1.1}, "log10_of_the_dilute_rate_constant_from_the_separate_reactants_by_ωB97M-V_L_per_mol_s": -0.5}, {"celsius": 80, "barrier_by_ωB97M-V_kJ_per_mol": 87.3, "log10_of_the_rate_per_second_with_1_mol_per_L_of_etchant": {"ωB97M-V": 0.0, "PBE0-D3(BJ)": 0.5, "r²SCAN-D4": 0.8, "LC-ωPBE-D3(BJ)": -2.1, "CCSD(T)": -1.5, "ωB97M-V in C-PCM": -0.6}}], "net_reaction": {"about": "That bond's reaction with the neutral reagent, between separate molecules in the continuum with no explicit water, each at 1 mol/L but for water, which is pure. Against eight measured equilibria, ωB97M-V's net reactions are 28 kJ/mol (109%) too favourable for the four in which HF replaces a borate's OH, and 6 (47%) off on average for the rest. Against the NBS tables (Wagman et al., J. Phys. Chem. Ref. Data 11, Suppl. 2, 1982), ωB97M-V in SMD hydrates a lone HF 14 kJ/mol (43%) too weakly, and a water 4 kJ/mol (16%) too strongly, which by itself makes the side with HF too high.", "smiles": "F + O[Si](O)(O)[SiH2]P >> O[Si](O)(O)F + [SiH3]P", "free_energy_at_25_C_kJ_per_mol": {"ωB97M-V": -161.9, "PBE0-D3(BJ)": -139.3, "r²SCAN-D4": -157.1, "LC-ωPBE-D3(BJ)": -146.0, "CCSD(T)": -158.7, "ωB97M-V in C-PCM": -165.3}, "energy_without_thermal_terms_by_ωB97M-V_kJ_per_mol": -149.8}, "other_saddles_or_held_points": {"about": "These are the structures' own B3LYP-D4 energies, with no thermal terms, above the reactants' complex. None is on the paths above.", "list": [{"between": ["the reactants' complex", "an adduct"], "is_a_saddle": true, "energy_kJ_per_mol": 55.8, "changing_bonds_ang": ["Si–F 2.07", "F–H 1.44", "O–H 1.04"]}, {"between": ["intermediate 2", "an adduct"], "is_a_saddle": true, "energy_kJ_per_mol": 82.8, "changing_bonds_ang": ["Si–Si 3.21", "O–H 1.54", "O–H 1.03"]}, {"between": ["the products' complex", "intermediate 1"], "is_a_saddle": true, "energy_kJ_per_mol": 87.9, "changing_bonds_ang": ["Si–Si 3.12", "Si–H 2.65"]}]}, "starts_in_the_search": 8963, "series": ["Si(OH)₃ bound to a substituted Si, in which what changes is the group that leaves", "Si(OH)₃–SiH₂PH₂ with each etchant"], "structures_ang": {"the separate cluster": ["O -0.393 1.979 -0.287", "Si -0.224 0.755 0.810", "O 1.249 0.777 1.551", "O -1.218 1.119 2.068", "Si -0.586 -1.304 -0.241", "P 0.922 -1.603 -1.924", "H -0.029 1.864 -1.179", "H 2.030 0.522 1.036", "H -2.163 1.239 1.892", "H -0.431 -2.432 0.715", "H -1.947 -1.375 -0.836", "H 0.741 -0.302 -2.471", "H 2.048 -1.238 -1.135"], "the reactants' complex": ["O 0.392 -1.516 0.610", "Si -0.743 -0.305 0.620", "O -1.079 -0.063 -0.992", "O -0.067 0.994 1.322", "Si -2.706 -0.828 1.774", "P -4.352 0.672 1.301", "F 1.686 2.466 0.148", "O 3.117 -1.158 0.348", "O 2.826 0.937 -1.228", "O 0.936 0.138 -2.883", "H 0.161 -2.363 0.196", "H -1.827 0.511 -1.224", "H 0.614 1.566 0.861", "H -2.485 -0.822 3.244", "H -3.198 -2.175 1.379", "H -4.130 0.644 -0.104", "H -3.536 1.816 1.522", "H 2.279 1.708 -0.561", "H 3.514 -0.940 1.206", "H 2.163 -1.320 0.536", "H 2.151 0.616 -1.904", "H 3.012 0.144 -0.636", "H 1.097 -0.736 -3.270", "H 0.179 0.013 -2.264"], "saddle 1": ["O -1.668 -1.431 2.617", "Si -1.038 -1.245 1.061", "O -1.942 -2.388 0.262", "O -1.492 0.335 0.705", "Si 1.224 -1.544 1.540", "P 2.262 0.462 1.224", "F -0.099 -1.124 -0.932", "O 2.152 2.006 -1.783", "O 0.018 0.694 -2.490", "O -2.044 1.869 -1.470", "H -2.634 -1.443 2.703", "H -1.710 -2.448 -0.677", "H -1.876 0.794 1.469", "H 1.452 -2.002 2.940", "H 1.890 -2.525 0.647", "H 1.595 1.142 2.277", "H 3.439 0.183 1.968", "H -0.010 -0.132 -1.806", "H 2.335 1.607 -0.903", "H 2.932 1.797 -2.322", "H 0.850 1.231 -2.267", "H -0.790 1.250 -2.219", "H -1.956 1.298 -0.665", "H -2.886 1.614 -1.879"], "intermediate 1": ["O -0.541 -1.029 -0.736", "Si 0.408 -0.648 0.611", "O 1.887 0.130 0.323", "O -0.445 0.939 0.668", "Si -0.298 -1.244 2.773", "P -2.187 -2.531 2.711", "F 1.199 -2.216 0.495", "O -0.395 2.414 -1.313", "O 2.189 2.226 -1.401", "O -1.405 0.541 -2.788", "H -1.115 -0.110 -2.097", "H 2.631 -0.488 0.253", "H -0.212 1.477 1.440", "H -0.652 -0.080 3.638", "H 0.704 -2.049 3.528", "H -2.883 -1.694 1.796", "H -1.710 -3.418 1.708", "H -0.363 -1.921 -1.069", "H 0.607 2.445 -1.485", "H -0.453 1.802 -0.420", "H 2.168 1.444 -0.790", "H 2.564 1.894 -2.232", "H -0.790 1.805 -2.024", "H -0.908 0.309 -3.588"], "saddle 2": ["O -0.463 -1.295 -1.233", "Si -1.350 -1.513 0.147", "O -1.573 -3.047 0.685", "O -1.487 -0.272 1.236", "Si 1.397 -1.541 1.505", "P 2.513 0.183 0.439", "F -2.811 -1.288 -0.549", "O -1.471 2.421 0.716", "O 0.548 2.384 -0.821", "O -0.278 0.972 -2.765", "H 0.220 1.852 -1.651", "H -0.795 -3.431 1.118", "H -0.839 -0.266 1.959", "H 2.503 -2.471 1.952", "H 1.146 -0.799 2.806", "H 3.766 0.327 1.093", "H 3.012 -0.519 -0.688", "H 0.477 -1.513 -1.140", "H -1.614 1.459 0.887", "H -1.135 1.272 -3.107", "H -0.271 2.443 -0.183", "H 1.232 1.797 -0.367", "H -2.268 2.728 0.256", "H -0.458 0.120 -2.297"], "intermediate 2": ["O 0.646 -2.136 1.151", "Si 0.567 -0.960 2.255", "O -0.901 -0.471 2.714", "O 1.523 0.272 1.742", "Si -2.583 0.745 0.227", "P -1.151 2.131 -0.961", "F 1.237 -1.593 3.574", "O -0.546 -1.856 -1.278", "O 0.958 0.110 -2.114", "O 2.954 0.117 -0.577", "H 3.521 0.896 -0.696", "H -1.503 -0.063 1.994", "H 1.488 1.132 2.189", "H -2.787 -0.235 -0.930", "H -3.906 1.475 0.089", "H -0.821 3.108 0.010", "H -1.940 2.979 -1.781", "H 0.195 -2.050 0.275", "H 0.372 0.889 -1.822", "H -1.438 -1.465 -1.192", "H 1.811 0.127 -1.503", "H 0.420 -0.712 -1.862", "H -0.653 -2.656 -1.817", "H 2.537 0.219 0.313"], "saddle 3": ["O 0.423 2.890 -1.201", "Si -0.902 1.994 -0.898", "O -0.962 0.559 -1.608", "O -1.140 1.791 0.720", "Si 1.737 -0.906 -1.755", "P 2.586 -0.375 0.329", "F -2.097 2.920 -1.446", "O 0.508 -1.557 2.597", "O -1.689 -0.573 1.769", "O -2.301 -1.544 -0.498", "H 1.293 2.562 -0.926", "H 0.013 0.006 -1.762", "H -1.110 2.558 1.315", "H 1.839 -2.412 -1.653", "H 2.881 -0.623 -2.703", "H 3.993 -0.544 0.228", "H 2.605 1.040 0.215", "H -1.984 -1.054 0.900", "H 0.533 -2.526 2.525", "H 1.222 -1.235 1.989", "H -1.476 0.362 1.472", "H -0.803 -0.999 2.097", "H -1.915 -0.797 -1.021", "H -3.253 -1.537 -0.686"], "the products' complex": ["O 2.703 -1.323 0.592", "Si 1.906 -0.851 -0.748", "O 1.798 0.766 -0.886", "O 0.491 -1.620 -0.932", "Si -1.621 1.219 -2.752", "P -2.205 0.746 -0.610", "F 2.827 -1.295 -1.987", "O 0.413 1.674 1.297", "O -0.749 -2.190 1.372", "O 1.104 -0.599 2.679", "H 0.856 0.312 2.394", "H -0.457 0.385 -3.130", "H -0.021 -1.864 -0.111", "H -2.729 0.978 -3.711", "H -1.239 2.652 -2.808", "H -3.496 1.333 -0.683", "H -2.638 -0.583 -0.853", "H 2.259 -1.120 1.453", "H -0.493 1.521 0.957", "H 0.428 2.595 1.602", "H -0.189 -1.665 1.989", "H -1.620 -1.763 1.400", "H 1.340 1.234 -0.146", "H 1.333 -0.543 3.620"]}, "run_times": ["search by a learned potential (OrbMol-v2) plus a model of solvation (24 atoms): 523 s on 32 vCPUs (AMD EPYC).", "convergence of saddles, with the descents to their ends, by B3LYP-D4 in C-PCM water, in PySCF, 6 runs (24 atoms): 491 to 735 s each on 8 vCPUs (AMD EPYC, Intel Xeon).", "relaxation of the lowest candidates by B3LYP-D4 in C-PCM water, in PySCF, 5 runs (24 atoms): 277 to 598 s each on 8 vCPUs (AMD EPYC, Intel Xeon).", "vibrations by B3LYP-D4 in C-PCM water, in PySCF, 8 runs (13 to 24 atoms): 103 to 879 s each on 16 vCPUs (AMD EPYC, Intel Xeon).", "def2-TZVPD single points in PySCF, in four functionals in SMD water, and in ωB97M-V also in C-PCM and a vacuum, 15 runs (2 to 24 atoms): 11 to 2,631 s each on 4 vCPUs (AMD EPYC, Intel Xeon).", "search by a learned potential (OrbMol-v2) plus a model of solvation, 2 runs (11 to 13 atoms): 113 to 238 s each on 16 vCPUs (AMD EPYC).", "relaxation of the lowest candidates by B3LYP-D4 in C-PCM water, in PySCF, 5 runs (2 to 13 atoms): 12 to 185 s each on 4 vCPUs (AMD EPYC).", "vibrations by B3LYP-D4 in C-PCM water, in PySCF, 4 runs (2 to 11 atoms): 7 to 113 s each on 4 vCPUs (AMD EPYC).", "search by a learned potential (OrbMol-v2) plus a model of solvation, 3 runs (2 to 8 atoms): 11 to 142 s each on 4 vCPUs (AMD EPYC)."]}